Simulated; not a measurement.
{"formula": "C3H4CuN3S", "space_group": "P2_1/c", "property": "refractive index and optical absorption", "method": {"name": "r²SCAN+rVV10 by independent particles, moved to HSE06's gap, without excitons, local fields, phonons or spin–orbit coupling", "program": "dft", "known_error": "In our tests on 54 crystals with direct gaps over 1.2 eV, it missed the refractive index measured below the gap by 3% on average, while Abbe numbers were about a quarter too high, and absorption near the edge was often only half the measured."}, "notes": ["Local fields would lower the index and the absorption most for light polarised perpendicular to its layers. In our tests on four layered semiconductors, that index less the one within the layers was 0.2 to 0.6 too high, so a large birefringence may be half the real one, and a small one many times too small or of the wrong sign.", "The onsets share the error of HSE06's gap. In our tests on 80 compounds of Cu or Ag, HSE06 missed the measured gap by 0.35 eV on average, and was usually too narrow.", "Coordinates of k are in the reciprocal axes of the conventional cell.", "The remaining notes are on the crystal's structure and ground state.", "r²SCAN+rVV10 puts Cu's and Ag's filled d levels too high, so such a compound's gap is typically 0.6 to 1.1 eV too narrow, and can close."], "values": {"refractive_index_at_long_wavelengths": 1.98, "electronic_permittivity": 3.93, "refractive_index_at_589_nm": 2.05, "refractive_index_at_589_nm_by_polarisation": {"at 45° from a": 1.9, "along b": 2.08, "at 21° from c": 2.15}, "birefringence_at_long_wavelengths": 0.226, "birefringence_at_589_nm": 0.249, "abbe_number": 19, "onset_of_direct_absorption_at_1_per_μm_eV": 3.91, "onset_above_band_gap_eV": 0.15, "onset_of_direct_absorption_at_10_per_μm_eV": 4.06, "direct_absorption_at_589_nm_per_μm": 0, "efficiency_of_an_ideal_solar_cell_0.5_μm_thick_by_direct_absorption_percent": 0.1}, "structure": {"cell": {"a": 8.563, "b": 5.004, "c": 12.03, "beta": 114.37}, "sites": [["Cu", "4e", 0.0071, -0.0006, 0.342], ["C", "4e", 0.1982, 0.0067, 0.1518], ["C", "4e", 0.2586, 0.1059, 0.9976], ["C", "4e", 0.4225, 0.7205, 0.1227], ["N", "4e", 0.1089, 0.2234, 0.0971], ["N", "4e", 0.1465, 0.218, 0.4983], ["N", "4e", 0.2966, 0.5678, 0.5912], ["H", "4e", 0.311, 0.0941, 0.9302], ["H", "4e", 0.3858, 0.5639, 0.1697], ["H", "4e", 0.424, 0.6402, 0.039], ["H", "4e", 0.4506, 0.2037, 0.8182], ["S", "4e", 0.1903, 0.6735, 0.772]], "relaxed_in": "r²SCAN+rVV10", "starting_structure": "a measured one from the Crystallography Open Database"}, "ground_state": {"method": "r²SCAN+rVV10", "program": "dft", "energy_above_hull_meV_per_atom": 212, "magnetic_order": "none"}, "notes_on_the_results": {"notes": ["Every transition is moved up by 1.27 eV, which makes the least direct gap 3.87 eV, as in HSE06. The band gap in HSE06 is 3.76 eV, and without phonons nothing is absorbed between the two.", "The transition across r²SCAN+rVV10's least direct gap, at a point near k = (0, 0.27, 0), is forbidden or nearly so: its Kane energy 2|p|²/m is under 0.01 eV. The first transition at that point whose mean Kane energy is 1 eV or more lies 2.62 eV higher.", "The polarisations' onsets lie close together: their spread, from where one reaches 1 per μm to where all do, is 0.04 eV.", "Up to 11 eV, the mean ε₂, smoothed, has peaks of 4.3 at 4.5 eV, 4.2 at 7.1 eV and 4.4 at 8.1 eV.", "The remaining notes are on the crystal's structure and ground state.", "Its volume ends 6% smaller than in the measured structure from which it began. The calculation leaves out thermal and zero-point expansion."]}, "run_times": {"this_property": ["HSE06 single point with band energies (48 atoms, 30 k-points, bands at 11 k-points): 50 s on 32 vCPUs (AMD EPYC).", "r²SCAN+rVV10 single point with independent-particle optics, 2 runs (48 atoms, 36 k-points): 26 s (1 k-point for the optics, 67 empty bands) and 4.2 min (115 empty bands) on 16 vCPUs (AMD EPYC).", "Together these used 1.7 vCPU-hours."]}}